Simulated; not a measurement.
{"formula": "Na2MnZr2S6", "space_group": "C2/m", "property": "refractive index and optical absorption", "method": {"name": "r²SCAN by independent particles, moved to HSE06's gap, without excitons, local fields, phonons or spin–orbit coupling", "program": "dft", "known_error": "We have no test on magnets, and in our tests on 54 other crystals with direct gaps over 1.2 eV, it missed the refractive index measured below the gap by 3% on average."}, "notes": ["In a magnet one shift for all transitions is crude, and those within an ion's own shell, which colour many such crystals, are missing.", "The onsets share the error of HSE06's gap. In our tests on eight chalcogenides of divalent manganese, HSE06 missed the measured gap by 0.3 eV on average, and was about 1 eV too narrow in the one oxide.", "The remaining notes are on the crystal's structure and ground state.", "r²SCAN can choose the wrong magnetic order, or give one to a crystal that really has none."], "caution": "Some of these results are doubtful; see the notes after them.", "structure": {"cell": {"a": 6.418, "b": 11.214, "c": 7.015, "beta": 107.5}, "sites": [["Na", "4g", 0, 0.1642, 0], ["Mn", "2c", 0, 0, 0.5], ["Zr", "4h", 0, 0.3337, 0.5], ["S", "4i", 0.2647, 0, 0.2865], ["S", "8j", 0.2398, 0.1705, 0.7157]], "relaxed_in": "r²SCAN", "starting_structure": "a calculated one from the Alexandria database"}, "values": {"refractive_index_at_long_wavelengths": 2.49, "electronic_permittivity": 6.2, "refractive_index_at_589_nm": 2.83, "refractive_index_at_589_nm_by_polarisation": {"perpendicular to the ab plane": 2.42, "along a": 2.92, "along b": 3.1}, "birefringence_at_long_wavelengths": 0.323, "birefringence_at_589_nm": 0.678, "abbe_number": null, "onset_of_direct_absorption_at_1_per_μm_eV": 2.18, "onset_above_band_gap_eV": 0.17, "onset_of_direct_absorption_at_10_per_μm_eV": 2.55, "direct_absorption_at_589_nm_per_μm": 0.11, "efficiency_of_an_ideal_solar_cell_0.5_μm_thick_by_direct_absorption_percent": 17.4}, "ground_state": {"method": "r²SCAN", "program": "dft", "energy_above_hull_meV_per_atom": 1, "magnetic_order": "antiferromagnetic"}, "notes_on_the_results": {"notes": ["Every transition is moved up by 0.80 eV, which makes the least direct gap 2.08 eV, as in HSE06. The band gap in HSE06 is 2.01 eV, and without phonons nothing is absorbed between the two.", "The transition across r²SCAN's least direct gap is forbidden or nearly so: its Kane energy 2|p|²/m is under 0.01 eV. The first transition at that point whose mean Kane energy is 1 eV or more lies 1.74 eV higher.", "Some polarisation reaches 1 per μm at 2.14 eV, and at 2.49 eV all of them do, a spread of 0.35 eV. The first polarisation lies at 14° from b and the last nearly perpendicular to the ab plane, 89° apart.", "Up to 9 eV, the mean ε₂, smoothed by 0.1 eV, has peaks of 3.4 at 2.7 eV, 9.4 at 3.9 eV and 7.7 at 6.3 eV.", "Light of 589 nm lies above the direct gap, so the index there is the real part of a complex one, which we haven't tested and which can change fast with the wavelength. The mean index rises by 0.4087 from 656 to 486 nm, for an Abbe number of 4.5, which doesn't count, since the crystal absorbs at or near those wavelengths.", "Sunlight (AM1.5G) offers 14.3 mA/cm² above the band gap of 2.01 eV, of which a film 500 nm thick on a mirror, with no reflection at its front, absorbs 11.1 by direct transitions. With only the radiative loss of a perfect absorber with that gap, a film's efficiency would be 17.4%.", "The remaining notes are on the crystal's structure and ground state.", "Without a U, the gap in r²SCAN of a compound with moments on an open d shell can be several times too narrow."]}, "run_times": {"this_property": ["HSE06 single point with band energies (22 atoms, 18 k-points, bands at 6 k-points, spin-polarised): 27 s on 16 vCPUs (AMD EPYC).", "r²SCAN single point with independent-particle optics (22 atoms, 90 k-points, 214 bands, k·p interpolation between the k-points, spin-polarised): 6.8 min on 16 vCPUs (Intel Xeon).", "r²SCAN single point with independent-particle optics (22 atoms, 90 k-points, 1 k-point for the optics, 62 empty bands, spin-polarised): 2.1 min on 16 vCPUs (Intel Xeon).", "Together these used 2.5 vCPU-hours."]}}